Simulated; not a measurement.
{"formula": "BaNiAl4", "space_group": "Pmma", "property": "optical response and colour of a metal", "method": {"name": "r²SCAN", "program": "dft", "known_error": "In our tests on 21 metals, its reflectance near 633 nm missed the measured one by 4 percentage points in the median, but by 19 to 28 in copper, TiN and AuAl₂, and in an earlier test by 38 in VN."}, "notes": ["The spectrum is that of independent particles, without local fields or spin–orbit coupling. The free electrons' damping isn't calculated, but taken as 0.1 eV. The transitions between bands are smeared by 0.1 eV, and their lifetimes, which would smooth peaks and dips, are left out.", "A reflectance is a flat surface's at normal incidence, and the colour is that of its mirror reflection in daylight. They and ε are means over polarisations. The film is free-standing and has that mean ε, and the sunlight is AM1.5G. The sphere is far smaller than the wavelength, and a value for a range is a mean over photon energy. The dip is the lowest clear local minimum from 390 to 750 nm, and its place is only rough.", "The lowest plasmon is taken as the first energy at which ε₁ rises through zero with an ε₂ under 2, or under 5 if that zero is sharp. The strongest peak of energy loss can lie far higher. Over 8 eV ε₁ often grazes zero, so the plasmon can be many eV wide, and another zero could have counted. Its energy hasn't been tested against measurement."], "structure": {"cell": {"a": 7.771, "b": 4.002, "c": 8.016}, "sites": [["Ba", "2e", 0.25, 0, 0.4144], ["Ni", "2e", 0.25, 0, 0.8484], ["Al", "2a", 0, 0, 0], ["Al", "2f", 0.25, 0.5, 0.0567], ["Al", "4j", 0.0745, 0.5, 0.761]], "relaxed_in": "r²SCAN", "starting_structure": "a calculated one from the Alexandria database"}, "values": {"unscreened_plasma_energy_of_free_electrons_eV": 3.18, "least_unscreened_plasma_energy_over_polarisations_eV": 3.0, "polarisation_of_plasmon_and_onset": "none, as they are those of the mean ε", "lowest_plasmon_eV": 12.25, "interband_onset_eV": null, "reflectance_percent": {"450 nm": 56, "550 nm": 54, "633 nm": 51, "650 nm": 52}, "permittivity_at_633_nm": {"ε1": 3.4, "ε2": 21}, "dip_in_reflectance": {"wavelength_nm": 630, "reflectance_percent": 51}, "interband_ε2": {"0.5 eV": 38, "0.75 eV": 34, "1 eV": 27, "1.25 eV": 29, "1.5 eV": 28, "2 eV": 21, "3 eV": 16, "5 eV": 6.6}, "colour_CIELAB": {"L*": 78, "a*": -2, "b*": -3, "C*": 3}, "sunlight_absorbed_by_an_opaque_piece_percent": 44, "daylight_through_a_10_nm_film_percent": 20, "width_of_hyperbolic_range_eV": 0.0, "absorption_of_a_small_sphere_in_water_um2_per_um3": {"400 to 700 nm": 13, "700 to 1350 nm": 5.0}, "mean_interband_ε2_from_800_to_2500_nm": 30}, "ground_state": {"method": "r²SCAN", "program": "dft", "energy_above_hull_meV_per_atom": 24, "magnetic_order": "none"}, "notes_on_the_results": {"notes": ["The free electrons' plasma energy is 3.18 eV (3.0 along a, 3.2 along b and 3.3 along c). The mean ε₁ first rises through zero at 0.57 eV, but with an ε₂ of 41 that is too damped to count as a plasmon. The lowest zero that is sharp, or has little loss, is the plasmon at 12.25 eV.", "The mean ε₂ of the transitions between bands is already over 1 at 0.3 eV, the lowest energy that is looked at, so no onset is given. A clear window, in which it stays under 1 just above the plasmon, is looked for only where the plasmon lies under 5 eV.", "At 633 nm, by axis, ε is −0.37 + 28i along a, 5.4 + 22i along b and 5.1 + 14i along c. Depending on the polarisation, it reflects 59% along a, 52% along b and 43% along c, a contrast of 17 points by the unrounded values.", "The absorption of a small sphere of it in water has no strong, clear peak between 0.5 and 5 eV, but rises to 75 μm² per μm³ by 5 eV. The sphere's plasmon needs ε₁ near −3.5 and a small ε₂.", "From 1.67 eV to 2.66 eV, ε₁ is negative for one polarisation and positive for another, and that is the widest of several such stretches. But to count as hyperbolic it has to be larger in size than ε₂ in both, and no such range is 0.05 eV wide. Within that stretch it comes nearest at 2.34 eV, where ε is −6.9 + 27i along a, 4.8 + 21i along b and 4.7 + 19i along c."]}, "run_times": {"this_property": ["r²SCAN single point with independent-particle optics (12 atoms, 270 k-points, 135-point k-mesh for the optics, 134 bands, k·p interpolation between the k-points): 2.0 min on 4 vCPUs (AMD EPYC)."]}}